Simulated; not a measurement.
{"material": "amorphous Ti₀.₆Al₀.₄O₁.₃₁N₀.₃₃ on monolayer MoS₂", "family": "amorphous insulators on monolayer channels", "design": {"channel": "MoS2", "host": "Ti", "guest": "Al", "share": 0.4, "nitrogen": 0.2}, "what": "one periodic stack of amorphous Ti₀.₆Al₀.₄O₁.₃₁N₀.₃₃ and monolayer MoS₂, with two interfaces", "formula": "Al19Mo12Ti29H8N17O65S24", "method": "A stack is periodic, with one perfect trigonal prismatic sheet of 12 formula units between the two faces of a film of the insulator. The film was melted and quenched alone by the learned potential PET-MAD, with every mass set to 25 u, and four hydrogens on each face, which extra anions balance (two H₂O in an oxide). Restraints kept it within 21 Å, the anions apart, and each hydrogen on an anion near its face. That potential, with D3's dispersion, laid the sheet on the film and set the stack's height. Then r²SCAN+rVV10 relaxed its atoms for up to about eight steps at Γ, and r²SCAN at one other k-point lined up the sheet and the film's middle by the potentials at their atoms. The insulator's edges are medians over 6 cells of the glass alone, which PET-MAD quenched and r²SCAN relaxed. They are from PBE0 with 1/ε∞ of exact exchange, in one snapshot of PET-MAD's zero-point and 300 K vibrations. The sheet is cut from the 2H crystal, as r²SCAN+rVV10 relaxes that. Its edges are the free sheet's in HSE06, each moved as spin–orbit coupling moves r²SCAN's. The code is our DFT code, but for the crystal, the spin–orbit shifts and the glass's ε∞, which are VASP's.", "check_against_measurements": {"summary": "This method failed its check, against 20 barriers for holes by photoemission on MoS₂ and WS₂ of one or more layers. A change of insulator was 1.31 eV off (root mean square), where 0.5 was allowed and predicting no change gives 1.28. The values were 1.0 eV off, and the worst, one each of TiO₂ and ZnO, 2.5 eV. Three changes of channel on silica were 0.95 eV off, against 0.57. Six conduction edges by internal photoemission were from 0.4 eV too low to 1.4 eV too high. These figures are from before hydrogen was tethered to the anions in the melt. The channel's gap, which the barrier for electrons subtracts, is unchecked, as are the density, the permittivity and the bonds.", "properties": {}}, "caveats": ["The barriers rest on the dipoles of the film's faces, which the potential and the assumed amount of hydrogen set, and the standard errors leave that out. The potential feels no long-range field, and nothing keeps a film unpolarised. So a stack's barriers are for the film's middle, between faces whose own can differ by 2 eV. An insulator that is grown on a sheet may meet it quite differently, and its screening of the sheet's gap isn't included.", "A stack has a gap if r²SCAN gives it over 0.3 eV at its one k-point. The others are averaged in, and the mean is unsound if they are the majority.", "By our own rule, a cell is partly crystallised if its cations' strongest Bragg peak is over half a perfect crystal's. Glassy ones have 0.15 to 0.4 of it, and some lie between.", "The hybrid's gaps of these glasses can miss those of real films by about 2 eV either way. Silica's is 9.9 eV against a measured 8.9 (Afanas'ev and Stesmans, 2000).", "The quick quench leaves defects in some films, such as molecules of water, or silicon with under four anions."], "against_photoemission": "This very pair wasn't compared. In the check's TiO₂ on monolayer MoS₂, the barrier for holes is within 0.1 eV of one group's measured value. In the check's TiO₂ on multilayer MoS₂, the barrier for holes is 2.49 eV above one group's measured value. Those two groups' measurements conflict by about 2.5 eV, once the calculated change with thickness is allowed for. Nitrogen moves the valence edge, and this design may miss by another amount.", "this_stack": {"electron_barrier_ev": 0.837, "hole_barrier_ev": 1.18, "r2scan_gap_at_one_k_point_ev": 2.084}, "mean_of_all_stacks": {"electron_barrier_ev": 0.739, "hole_barrier_ev": 1.278, "percent_with_a_gap": 100.0}, "partly_crystallised": false, "strongest_bragg_peak_of_the_cations": 0.192, "closest_pair_across_without_hydrogen": {"atoms": "S–O", "angstrom": 2.91}, "hydrogens_on_no_anion": 0, "oxygens_with_two_or_more_hydrogens": 1, "quench_ps": 14.4, "structure_from_learned_potential": {"lattice_angstrom": [[11.0, 0.0, 0.0], [-5.5, 9.526, 0.0], [0.0, 0.0, 25.353]], "sites_fractional": [["Mo", 0.157, 0.6815, 0.0548], ["S", 0.8225, 0.3495, 0.996], ["S", 0.8234, 0.3475, 0.1169], ["Mo", 0.3235, 0.0144, 0.0552], ["S", 0.9897, 0.6811, 0.9938], ["S", 0.9917, 0.6822, 0.1168], ["Mo", 0.1573, 0.1803, 0.0548], ["S", 0.8244, 0.8472, 0.9937], ["S", 0.8235, 0.8467, 0.1164], ["Mo", 0.3246, 0.5136, 0.0539], ["S", 0.9898, 0.1794, 0.994], ["S", 0.9908, 0.1807, 0.1165], ["Mo", 0.49, 0.8459, 0.0553], ["S", 0.1553, 0.5138, 0.9931], ["S", 0.1591, 0.515, 0.1149], ["Mo", 0.4899, 0.3471, 0.0549], ["S", 0.1573, 0.0139, 0.994], ["S", 0.1571, 0.0147, 0.1165], ["Mo", 0.6569, 0.6803, 0.0548], ["S", 0.3239, 0.3462, 0.9931], ["S", 0.3234, 0.3479, 0.1157], ["Mo", 0.8239, 0.013, 0.0553], ["S", 0.4913, 0.6811, 0.9933], ["S", 0.4896, 0.6791, 0.1159], ["Mo", 0.6556, 0.1798, 0.0558], ["S", 0.3249, 0.8484, 0.9942], ["S", 0.3236, 0.8475, 0.1163], ["Mo", 0.8234, 0.5157, 0.0561], ["S", 0.4906, 0.1806, 0.9938], ["S", 0.4893, 0.1811, 0.1167], ["Mo", 0.9908, 0.8477, 0.0552], ["S", 0.6574, 0.5138, 0.9938], ["S", 0.6553, 0.5141, 0.1167], ["Mo", 0.99, 0.3466, 0.0552], ["S", 0.6559, 0.0123, 0.9947], ["S", 0.6567, 0.013, 0.1168], ["O", 0.9928, 0.8096, 0.4964], ["O", 0.9581, 0.4374, 0.6147], ["N", 0.6204, 0.9433, 0.4896], ["Ti", 0.9474, 0.837, 0.8337], ["O", 0.7893, 0.5154, 0.668], ["Al", 0.9766, 0.3941, 0.2853], ["Ti", 0.7011, 0.933, 0.4155], ["O", 0.072, 0.7819, 0.7999], ["Ti", 0.0116, 0.6394, 0.6418], ["Ti", 0.5486, 0.098, 0.8125], ["Al", 0.1823, 0.4164, 0.3842], ["O", 0.3524, 0.8301, 0.3031], ["N", 0.0736, 0.3362, 0.8685], ["O", 0.8834, 0.9755, 0.8414], ["N", 0.7054, 0.2503, 0.4752], ["O", 0.8829, 0.4613, 0.8772], ["O", 0.5877, 0.5698, 0.7182], ["O", 0.4229, 0.6967, 0.6893], ["Al", 0.269, 0.1577, 0.765], ["Ti", 0.3499, 0.7884, 0.3721], ["N", 0.9046, 0.2249, 0.5217], ["Ti", 0.5769, 0.7774, 0.5377], ["O", 0.4008, 0.3104, 0.7303], ["O", 0.4111, 0.9646, 0.4307], ["Al", 0.1394, 0.5896, 0.4763], ["O", 0.4567, 0.5818, 0.5248], ["Ti", 0.8905, 0.1445, 0.844], ["Ti", 0.1164, 0.1579, 0.6665], ["O", 0.5513, 0.8594, 0.3786], ["O", 0.41, 0.8099, 0.5527], ["N", 0.3191, 0.6043, 0.3844], ["O", 0.9348, 0.6745, 0.5784], ["O", 0.8166, 0.4122, 0.3898], ["O", 0.9603, 0.2072, 0.7801], ["Ti", 0.7454, 0.4852, 0.8309], ["N", 0.4132, 0.9583, 0.6539], ["O", 0.5836, 0.4837, 0.8212], ["O", 0.1271, 0.9532, 0.8694], ["O", 0.4333, 0.9887, 0.8651], ["O", 0.7132, 0.524, 0.4841], ["O", 0.0792, 0.3397, 0.3253], ["Ti", 0.5928, 0.2969, 0.5072], ["Al", 0.4721, 0.4687, 0.77], ["Ti", 0.0569, 0.6331, 0.7572], ["O", 0.2293, 0.257, 0.8082], ["Al", 0.3778, 0.0999, 0.4157], ["O", 0.2642, 0.5543, 0.6144], ["Ti", 0.3113, 0.4591, 0.5624], ["O", 0.4373, 0.2579, 0.4587], ["O", 0.7983, 0.2051, 0.9018], ["N", 0.7769, 0.1456, 0.4044], ["O", 0.2849, 0.1821, 0.6343], ["Ti", 0.1431, 0.3536, 0.7902], ["O", 0.9237, 0.6872, 0.4051], ["O", 0.6433, 0.2796, 0.8266], ["Ti", 0.3909, 0.0808, 0.6071], ["Al", 0.5441, 0.6424, 0.6613], ["N", 0.1798, 0.742, 0.6096], ["Ti", 0.6492, 0.0529, 0.6776], ["Ti", 0.742, 0.3573, 0.638], ["O", 0.7493, 0.7426, 0.6567], ["O", 0.8302, 0.8037, 0.767], ["O", 0.8434, 0.551, 0.7693], ["O", 0.047, 0.2505, 0.4196], ["Ti", 0.3552, 0.7604, 0.6244], ["O", 0.9981, 0.7416, 0.6982], ["N", 0.196, 0.7707, 0.4892], ["Al", 0.4372, 0.3332, 0.6621], ["Al", 0.1096, 0.4348, 0.6546], ["O", 0.1206, 0.0681, 0.7227], ["O", 0.5047, 0.2239, 0.3687], ["Ti", 0.2439, 0.9067, 0.8388], ["Ti", 0.3829, 0.9224, 0.5053], ["O", 0.2551, 0.9752, 0.555], ["O", 0.2201, 0.2635, 0.5228], ["Ti", 0.0645, 0.5128, 0.8682], ["O", 0.2835, 0.7726, 0.7572], ["O", 0.4484, 0.4738, 0.6255], ["O", 0.7032, 0.0449, 0.6026], ["O", 0.5411, 0.26, 0.6425], ["Ti", 0.8937, 0.3069, 0.454], ["O", 0.9779, 0.3593, 0.2198], ["Ti", 0.9205, 0.1696, 0.3559], ["Al", 0.3897, 0.6909, 0.7567], ["O", 0.5472, 0.0274, 0.742], ["Al", 0.1077, 0.7994, 0.5493], ["Al", 0.4707, 0.3648, 0.3979], ["O", 0.7656, 0.2399, 0.6819], ["N", 0.8556, 0.9831, 0.3601], ["N", 0.5155, 0.1164, 0.5462], ["O", 0.004, 0.5507, 0.309], ["O", 0.5583, 0.7834, 0.7854], ["O", 0.7528, 0.7927, 0.4436], ["O", 0.134, 0.3234, 0.6993], ["O", 0.0857, 0.5576, 0.6944], ["Al", 0.8388, 0.5486, 0.5309], ["O", 0.8115, 0.2438, 0.3117], ["Al", 0.9929, 0.5851, 0.3739], ["N", 0.3366, 0.0416, 0.7802], ["Ti", 0.6994, 0.2461, 0.3671], ["O", 0.0603, 0.4859, 0.4183], ["N", 0.0853, 0.5118, 0.7975], ["Ti", 0.7307, 0.9154, 0.7732], ["Al", 0.096, 0.8269, 0.4359], ["Al", 0.3659, 0.9436, 0.7269], ["O", 0.3394, 0.5179, 0.777], ["O", 0.7069, 0.0552, 0.8174], ["O", 0.5551, 0.7661, 0.6111], ["O", 0.1658, 0.7533, 0.3858], ["Al", 0.0136, 0.3993, 0.5544], ["O", 0.2949, 0.3338, 0.3982], ["O", 0.2025, 0.7148, 0.8791], ["Ti", 0.0296, 0.1551, 0.5514], ["N", 0.1878, 0.029, 0.4248], ["O", 0.8378, 0.6799, 0.8646], ["O", 0.1791, 0.4872, 0.5177], ["O", 0.6026, 0.5288, 0.3862], ["O", 0.9974, 0.0519, 0.4879], ["Al", 0.7457, 0.6271, 0.4256], ["Ti", 0.1761, 0.1807, 0.4503], ["N", 0.7433, 0.9644, 0.7], ["N", 0.7651, 0.844, 0.5522], ["N", 0.9822, 0.0425, 0.6138], ["Ti", 0.8038, 0.6737, 0.714], ["Ti", 0.691, 0.1023, 0.5314], ["O", 0.0984, 0.3165, 0.5977], ["Al", 0.8758, 0.8714, 0.4965], ["Ti", 0.7851, 0.9141, 0.6228], ["O", 0.7183, 0.3945, 0.5659], ["O", 0.9594, 0.4944, 0.5067], ["H", 0.2624, 0.7913, 0.2858], ["H", 0.0517, 0.4257, 0.1976], ["H", 0.4167, 0.615, 0.3816], ["H", 0.8806, 0.9108, 0.3474], ["H", 0.6981, 0.1469, 0.9065], ["H", 0.1298, 0.3155, 0.8955], ["H", 0.8197, 0.3052, 0.8939], ["H", 0.2567, 0.7469, 0.9115]]}, "structure_after_r2scan": {"lattice_angstrom": [[11.0, 0.0, 0.0], [-5.5, 9.526, 0.0], [0.0, 0.0, 25.353]], "sites_fractional": [["Mo", 0.1235, 0.6934, 0.0517], ["S", 0.788, 0.3593, 0.9926], ["S", 0.7912, 0.3594, 0.1148], ["Mo", 0.2906, 0.0265, 0.0531], ["S", 0.9565, 0.6931, 0.9906], ["S", 0.9585, 0.6931, 0.1142], ["Mo", 0.1243, 0.1925, 0.0535], ["S", 0.7912, 0.8595, 0.9909], ["S", 0.7901, 0.8581, 0.1142], ["Mo", 0.2911, 0.5257, 0.0514], ["S", 0.9585, 0.1903, 0.992], ["S", 0.9567, 0.1923, 0.1147], ["Mo", 0.4563, 0.8584, 0.0528], ["S", 0.1221, 0.5245, 0.9896], ["S", 0.1248, 0.5267, 0.1122], ["Mo", 0.4578, 0.3595, 0.0527], ["S", 0.1243, 0.0268, 0.9915], ["S", 0.1236, 0.0255, 0.1149], ["Mo", 0.6238, 0.6924, 0.0522], ["S", 0.2909, 0.3575, 0.9909], ["S", 0.2914, 0.361, 0.1142], ["Mo", 0.7906, 0.0252, 0.053], ["S", 0.4578, 0.6934, 0.9903], ["S", 0.4563, 0.691, 0.1137], ["Mo", 0.6232, 0.1922, 0.0536], ["S", 0.2913, 0.8615, 0.9913], ["S", 0.2894, 0.8582, 0.1142], ["Mo", 0.7908, 0.5267, 0.0531], ["S", 0.4575, 0.1924, 0.9913], ["S", 0.4568, 0.1931, 0.1148], ["Mo", 0.9575, 0.8593, 0.0527], ["S", 0.6244, 0.5256, 0.9908], ["S", 0.624, 0.5267, 0.1143], ["Mo", 0.9561, 0.3576, 0.0523], ["S", 0.6228, 0.0249, 0.9921], ["S", 0.6232, 0.0246, 0.1148], ["O", 0.0027, 0.8053, 0.497], ["O", 0.97, 0.4363, 0.6144], ["N", 0.6253, 0.9428, 0.4884], ["Ti", 0.9547, 0.8346, 0.8337], ["O", 0.7984, 0.5149, 0.6677], ["Al", 0.9938, 0.3965, 0.2861], ["Ti", 0.7076, 0.9312, 0.4165], ["O", 0.0801, 0.7781, 0.8014], ["Ti", 0.0222, 0.6372, 0.6423], ["Ti", 0.5565, 0.0971, 0.813], ["Al", 0.1887, 0.4109, 0.3884], ["O", 0.3313, 0.7597, 0.3091], ["N", 0.0826, 0.3358, 0.8684], ["O", 0.8928, 0.975, 0.8429], ["N", 0.7127, 0.2476, 0.4759], ["O", 0.8952, 0.4641, 0.8775], ["O", 0.5973, 0.5681, 0.7187], ["O", 0.4343, 0.6947, 0.689], ["Al", 0.2764, 0.1559, 0.7656], ["Ti", 0.358, 0.7822, 0.3789], ["N", 0.9127, 0.2223, 0.5227], ["Ti", 0.5844, 0.7741, 0.5373], ["O", 0.4086, 0.3063, 0.7297], ["O", 0.4195, 0.9594, 0.4275], ["Al", 0.1769, 0.5917, 0.4669], ["O", 0.4676, 0.5805, 0.5233], ["Ti", 0.8982, 0.1429, 0.8439], ["Ti", 0.1256, 0.1555, 0.6677], ["O", 0.5555, 0.8427, 0.3797], ["O", 0.4226, 0.8091, 0.5524], ["N", 0.3117, 0.5993, 0.4135], ["O", 0.9469, 0.6682, 0.578], ["O", 0.8123, 0.4135, 0.3849], ["O", 0.9698, 0.2037, 0.78], ["Ti", 0.7519, 0.4849, 0.8311], ["N", 0.4226, 0.9556, 0.6541], ["O", 0.5896, 0.4804, 0.8212], ["O", 0.1352, 0.9522, 0.8695], ["O", 0.4423, 0.9855, 0.8651], ["O", 0.7229, 0.5223, 0.4845], ["O", 0.0936, 0.3424, 0.3277], ["Ti", 0.6004, 0.2946, 0.5074], ["Al", 0.4782, 0.4643, 0.7696], ["Ti", 0.0656, 0.6308, 0.7573], ["O", 0.242, 0.2588, 0.8088], ["Al", 0.3874, 0.0963, 0.4142], ["O", 0.2743, 0.5523, 0.6145], ["Ti", 0.3186, 0.4565, 0.5616], ["O", 0.4463, 0.2528, 0.4572], ["O", 0.8048, 0.2061, 0.9013], ["N", 0.7824, 0.1453, 0.4037], ["O", 0.2929, 0.175, 0.6345], ["Ti", 0.1512, 0.3518, 0.7906], ["O", 0.9309, 0.6862, 0.4048], ["O", 0.653, 0.2789, 0.8275], ["Ti", 0.3992, 0.0765, 0.6069], ["Al", 0.554, 0.6379, 0.661], ["N", 0.1907, 0.7384, 0.61], ["Ti", 0.6603, 0.0552, 0.6783], ["Ti", 0.7519, 0.3562, 0.6379], ["O", 0.7586, 0.7427, 0.6572], ["O", 0.8408, 0.8041, 0.7673], ["O", 0.8501, 0.5495, 0.7696], ["O", 0.0562, 0.2468, 0.4219], ["Ti", 0.3678, 0.7582, 0.6251], ["O", 0.0066, 0.7391, 0.6989], ["N", 0.2082, 0.7652, 0.4891], ["Al", 0.4452, 0.3276, 0.6615], ["Al", 0.1191, 0.4327, 0.6541], ["O", 0.127, 0.0649, 0.724], ["O", 0.5105, 0.2196, 0.3665], ["Ti", 0.2516, 0.9054, 0.8393], ["Ti", 0.391, 0.9186, 0.5055], ["O", 0.2663, 0.9691, 0.5535], ["O", 0.2325, 0.2631, 0.5233], ["Ti", 0.0745, 0.5126, 0.8684], ["O", 0.2924, 0.7707, 0.7565], ["O", 0.4581, 0.4694, 0.6253], ["O", 0.7077, 0.0402, 0.6036], ["O", 0.551, 0.2562, 0.6423], ["Ti", 0.9013, 0.3049, 0.4564], ["O", 0.0018, 0.3684, 0.2203], ["Ti", 0.9309, 0.1697, 0.3579], ["Al", 0.3987, 0.6889, 0.7562], ["O", 0.5568, 0.0302, 0.7423], ["Al", 0.1189, 0.7913, 0.5488], ["Al", 0.4799, 0.3614, 0.3968], ["O", 0.78, 0.2416, 0.682], ["N", 0.8674, 0.9843, 0.3612], ["N", 0.5247, 0.114, 0.5464], ["O", 0.0244, 0.5555, 0.3093], ["O", 0.5653, 0.7828, 0.7863], ["O", 0.7624, 0.7928, 0.4443], ["O", 0.143, 0.3212, 0.6987], ["O", 0.0933, 0.554, 0.6945], ["Al", 0.8503, 0.5431, 0.5299], ["O", 0.827, 0.2459, 0.3104], ["Al", 0.9931, 0.5776, 0.3741], ["N", 0.3444, 0.0393, 0.7809], ["Ti", 0.7081, 0.2445, 0.3636], ["O", 0.052, 0.4732, 0.4164], ["N", 0.0928, 0.5082, 0.7972], ["Ti", 0.7385, 0.9125, 0.7737], ["Al", 0.1039, 0.8212, 0.4369], ["Al", 0.3756, 0.9424, 0.7273], ["O", 0.3476, 0.5161, 0.7762], ["O", 0.7163, 0.0544, 0.8171], ["O", 0.5638, 0.7603, 0.6105], ["O", 0.1714, 0.7417, 0.3889], ["Al", 0.0256, 0.4036, 0.553], ["O", 0.3043, 0.3327, 0.3987], ["O", 0.216, 0.7146, 0.8781], ["Ti", 0.0389, 0.1539, 0.5521], ["N", 0.1975, 0.0234, 0.425], ["O", 0.8432, 0.6783, 0.8648], ["O", 0.1899, 0.4861, 0.5171], ["O", 0.6093, 0.5274, 0.3873], ["O", 0.0115, 0.0504, 0.4888], ["Al", 0.7532, 0.625, 0.4261], ["Ti", 0.1873, 0.1757, 0.4509], ["N", 0.7505, 0.9626, 0.7011], ["N", 0.776, 0.8501, 0.5516], ["N", 0.9886, 0.0435, 0.615], ["Ti", 0.8124, 0.6716, 0.7144], ["Ti", 0.6986, 0.0997, 0.5322], ["O", 0.111, 0.3168, 0.5964], ["Al", 0.8881, 0.8703, 0.4968], ["Ti", 0.7922, 0.913, 0.6233], ["O", 0.7283, 0.3905, 0.5658], ["O", 0.9668, 0.4878, 0.505], ["H", 0.2304, 0.708, 0.301], ["H", 0.0547, 0.4469, 0.1975], ["H", 0.407, 0.6103, 0.4226], ["H", 0.8879, 0.907, 0.3509], ["H", 0.7038, 0.1498, 0.9047], ["H", 0.1401, 0.3144, 0.8945], ["H", 0.8295, 0.307, 0.8942], ["H", 0.2975, 0.7438, 0.9003]]}, "definitions": "The barrier for holes is the channel's valence edge less the insulator's, and that for electrons is the insulator's conduction edge less the channel's. By our own rule, the glass's valence edge passes over one filled level for every 20 anions, which in oxides usually puts it 0.2 to 0.7 eV under the highest, and with nitrogen can put it further. Its conduction edge passes over up to as many empty levels that are spread over fewer than ten atoms.", "run_times": ["r²SCAN and HSE06 on the channel in our DFT code, 2 runs (3 to 12 atoms): 8 to 30 s each on 16 vCPUs (AMD EPYC, Intel Xeon).", "melt, quench and vibrations of the glass with PET-MAD, 6 runs (113 atoms): 2,168 to 2,522 s each on 4 vCPUs (AMD EPYC).", "r²SCAN relaxation of the glass in our DFT code, 6 runs (113 atoms): 167 to 405 s each on 16 vCPUs (AMD EPYC).", "levels of the glass in our DFT code, once with HSE06 and twice with dielectric-dependent PBE0, 6 runs (113 atoms): 257 to 514 s each on 16 vCPUs (AMD EPYC).", "melt and quench of the film with PET-MAD, 16 runs (138 atoms): 1,453 to 4,272 s each on 4 vCPUs (AMD EPYC, Intel Xeon).", "relaxation of the sheet on the film with PET-MAD and D3, 16 runs (174 atoms): 277 to 660 s each on 4 vCPUs (AMD EPYC, Intel Xeon).", "r²SCAN+rVV10 relaxation of the stack in our DFT code, 16 runs (174 atoms): 69 to 223 s each on 16 vCPUs (AMD EPYC, Intel Xeon)."]}